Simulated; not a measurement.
{"formula": "Y2Ni3Si5", "space_group": "Ibam", "property": "orbital make-up of the electronic states", "method": {"name": "r²SCAN, with Löwdin's projections of the states", "program": "our DFT code", "known_error": "In our tests on 61 crystals, our DFT code and VASP agreed within 0.05 eV on a centre and 1 point on a share nine times in ten, but another choice of orbitals often changes a share by 10 to 60% of itself, and typically moves a centre by 0.1 eV, or by 0.3 for an early metal's d and 0.7 for a metal's p."}, "notes": ["Our DFT code projects the states on free atoms' orbitals, made orthogonal by Löwdin's method, and our own script averages over energy, so counts and shares are approximate.", "A shell's centre is the mean energy of the middle 80% of its filled states, over all its element's atoms, and its marks are the means around their 10% and 90% points. Its count includes its share of the bonds, so a formally empty shell has one too.", "Energies are from the Fermi level, and states are counted down to −12 eV, or −17 for Y 4d and Si 3p. A shell may have gaps between its marks, so its centre is a mean and needn't be a level. Weight in a distant band can pull a mark far out, and the centre too.", "Densities of states are of both spins, and are converged to about 5%, except beside narrow peaks and in dips. Those at the Fermi level are averaged over about 0.1 eV, so beside a steep edge they take in its tail.", "The rest of the states lies in shells that aren't named, such as most elements' outer s, or in no orbital, as between the atoms. Most metals' empty p shells aren't projected on, so their neighbours' counts and shares take in part of that weight.", "The d shell of Y is wide enough to take in part of the neighbours' states, so its weight in the filled states and at the Fermi level can be too high."], "values": {"filled_shells": {"Y 4d": {"electrons_per_atom": 2.4, "centre_eV": -3.3, "lower_mark_eV": -8.6, "upper_mark_eV": -0.7}, "Ni 3d": {"electrons_per_atom": 8.9, "centre_eV": -2.84, "lower_mark_eV": -4.4, "upper_mark_eV": -1.5}, "Si 3p": {"electrons_per_atom": 2.9, "centre_eV": -4.29, "lower_mark_eV": -8.5, "upper_mark_eV": -1.3}}, "states_at_the_fermi_level_per_eV_per_atom": 0.25, "mean_states_per_eV_per_atom_in_ranges_from_the_fermi_level": {"−1.5 to 0 eV": 0.4, "−0.3 to 0 eV": 0.27, "0 to 0.3 eV": 0.26, "0 to 1.5 eV": 0.29}, "shares_at_the_fermi_level_percent": {"Si 3p": 34, "Ni 3d": 31, "Y 4d": 23, "the rest": 12}, "states_at_the_fermi_level_per_eV_per_atom_of_its_element": {"Y 4d": 0.28, "Ni 3d": 0.26, "Si 3p": 0.17}}, "structure": {"cell": {"a": 9.553, "b": 11.052, "c": 5.637}, "sites": [["Y", "8j", 0.2371, 0.3693, 0], ["Ni", "4a", 0, 0, 0.25], ["Ni", "8j", 0.1136, 0.6334, 0], ["Si", "4b", 0.5, 0, 0.25], ["Si", "8g", 0, 0.236, 0.25], ["Si", "8j", 0.1503, 0.108, 0]], "relaxed_in": "r²SCAN", "starting_structure": "a calculated one from the Materials Project"}, "ground_state": {"method": "r²SCAN", "program": "our DFT code", "energy_above_hull_meV_per_atom": 0, "magnetic_order": "none"}, "notes_on_the_results": {"notes": ["Within 1.5 eV of the Fermi level the density of states, per eV and atom and averaged over about 0.1 eV, is highest (0.62) at the lower end of that range. Within 1.5 eV of the Fermi level it is lowest (0.20) at −0.40 eV."]}, "run_times": {"this_property": ["Our DFT code, r²SCAN single point with density of states (20 atoms, 8×8×8 k-mesh, 14×14×14 k-mesh for the density of states): 1.8 min on 16 vCPUs (AMD EPYC)."]}}